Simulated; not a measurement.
{"formula": "La2PtCu2", "space_group": "C2/m", "property": "orbital make-up of the electronic states", "method": {"name": "r²SCAN, with Löwdin's projections of the states", "program": "our DFT code", "known_error": "In our tests on 61 crystals, our DFT code and VASP agreed within 0.05 eV on a centre and 1 point on a share nine times in ten, but another choice of orbitals often changes a share by 10 to 60% of itself, and typically moves a centre by 0.1 eV, or by 0.3 for an early metal's d and 0.7 for a metal's p."}, "notes": ["Our DFT code projects the states on free atoms' orbitals, made orthogonal by Löwdin's method, and our own script averages over energy, so counts and shares are approximate.", "A shell's centre is the mean energy of the middle 80% of its filled states, over all its element's atoms, and its marks are the means around their 10% and 90% points. Its count includes its share of the bonds, so a formally empty shell has one too.", "Energies are from the Fermi level, and states are counted down to −12 eV, or −17 for La 5d. A shell may have gaps between its marks, so its centre is a mean and needn't be a level. Weight in a distant band can pull a mark far out, and the centre too.", "Densities of states are of both spins, and are converged to about 5%, except beside narrow peaks and in dips. Those at the Fermi level are averaged over about 0.1 eV, so beside a steep edge they take in its tail.", "The rest of the states lies in shells that aren't named, such as most elements' outer s, or in no orbital, as between the atoms. Most metals' empty p shells aren't projected on, so their neighbours' counts and shares take in part of that weight.", "The d shell of La is wide enough to take in part of the neighbours' states, so its weight in the filled states and at the Fermi level can be too high.", "The f shell of La is empty in the free atom, so its count is mixed in from other states, and its weight in the filled states and at the Fermi level depends much on the projection.", "These states are calculated without spin–orbit coupling, which would split Pt 5d."], "structure": {"cell": {"a": 10.782, "b": 4.178, "c": 11.597, "beta": 117.2}, "sites": [["La", "4i", 0.0583, 0, 0.3617], ["La", "4i", 0.1998, 0, 0.1149], ["Pt", "4i", 0.2665, 0, 0.6862], ["Cu", "4i", 0.3791, 0, 0.4215], ["Cu", "4i", 0.488, 0, 0.1073]], "relaxed_in": "r²SCAN", "starting_structure": "a calculated one from the Alexandria database"}, "values": {"filled_shells": {"La 5d": {"electrons_per_atom": 2.2, "centre_eV": -2.31, "lower_mark_eV": -4.8, "upper_mark_eV": -0.3}, "La 4f": {"electrons_per_atom": 0.2, "centre_eV": -2.22, "lower_mark_eV": -4.3, "upper_mark_eV": -0.3}, "Pt 5d": {"electrons_per_atom": 9.0, "centre_eV": -3.58, "lower_mark_eV": -4.6, "upper_mark_eV": -2.1}, "Cu 3d": {"electrons_per_atom": 9.7, "centre_eV": -3.06, "lower_mark_eV": -4.0, "upper_mark_eV": -2.3}}, "states_at_the_fermi_level_per_eV_per_atom": 0.58, "mean_states_per_eV_per_atom_in_ranges_from_the_fermi_level": {"−1.5 to 0 eV": 0.48, "−0.3 to 0 eV": 0.56, "0 to 0.3 eV": 0.67, "0 to 1.5 eV": 0.98}, "shares_at_the_fermi_level_percent": {"La 5d": 60, "La 4f": 6, "Cu 3d": 5, "Pt 5d": 4, "the rest": 25}, "states_at_the_fermi_level_per_eV_per_atom_of_its_element": {"La 5d": 0.88, "La 4f": 0.082, "Pt 5d": 0.13, "Cu 3d": 0.07}}, "ground_state": {"method": "r²SCAN", "program": "our DFT code", "energy_above_hull_meV_per_atom": 53, "magnetic_order": "none"}, "notes_on_the_results": {"notes": ["Within 1.5 eV of the Fermi level the density of states, per eV and atom and averaged over about 0.1 eV, is highest (1.27) at +1.05 eV. Within 1.5 eV of the Fermi level it is lowest (0.27) at −1.10 eV."]}, "run_times": {"this_property": ["Our DFT code, r²SCAN single point with density of states (10 atoms, 9×9×9 k-mesh, 17×17×17 k-mesh for the density of states): 2.6 min on 16 vCPUs (AMD EPYC)."]}}